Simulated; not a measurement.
{"formula": "V2Te3", "space_group": "C2/m", "property": "Bader charges", "method": {"name": "r²SCAN+rVV10, with Bader's analysis of the density", "program": "our DFT code", "known_error": "In our tests on over 100 crystals, our DFT code's and VASP's mean charges of an element differed by 0.01 e in the median, and by about 0.3 e at most, in perchlorates, where our DFT code's match a calculation with all the electrons."}, "notes": ["Sites are numbered by element in the order of the structure's list, and are given only where an element's atoms differ by 0.05 e or more.", "A Bader charge is not an oxidation state: in a salt it's usually smaller, and in an alloy it also counts how the atoms share the space.", "Our own script averages the atoms' charges, and gives any maximum of the density on a bond between two like atoms of a non-metal or metalloid to those atoms.", "Electrons between the atoms, as in an electride, count as an atom's unless the density has a maximum there.", "The values leave out spin–orbit coupling.", "The remaining notes are on the crystal's structure and ground state.", "r²SCAN+rVV10 can give a metal moments that are too large, or that the real one lacks, and can choose the wrong order.", "r²SCAN's large moments on V made several metals' volumes over 5% too large in our tests."], "caution": "The crystal's structure or ground state is in some doubt; see the notes after the results.", "structure": {"cell": {"a": 13.894, "b": 4.109, "c": 10.223, "beta": 123.62}, "sites": [["V", "4i", 0.1283, 0, 0.3449], ["V", "4i", 0.2476, 0, 0.1537], ["Te", "4i", 0.1134, 0, 0.8292], ["Te", "4i", 0.3663, 0, 0.4752], ["Te", "4i", 0.3878, 0, 0.8521]], "relaxed_in": "r²SCAN+rVV10", "starting_structure": "a calculated one from the Alexandria database"}, "values": {"mean_charges_e": {"V": 1.1, "Te": -0.73}, "charges_of_unlike_sites_e": {"Te1": -0.82, "Te2": -0.79, "Te3": -0.58}, "mean_basin_volumes_Å3": {"V": 12.3, "Te": 32.3}}, "ground_state": {"method": "r²SCAN+rVV10", "program": "our DFT code", "energy_above_hull_meV_per_atom": 36, "magnetic_order": "antiferromagnetic"}, "notes_on_the_results": {"notes": ["The remaining notes are on the crystal's structure and ground state.", "The crystal's relaxation moved far from the starting structure.", "The crystal's strongest bonds, judged by their lengths, formed layers before its relaxation, and now form a three-dimensional network.", "Another structure of this formula, one built by analogy in space group P-1, lies 31 meV per atom below the crystal."]}, "run_times": {"this_property": ["Our DFT code, r²SCAN+rVV10 single point with Bader charges (10 atoms, 400 k-points, spin-polarised): 2.0 min on 16 vCPUs (Intel Xeon)."]}}